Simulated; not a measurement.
{"formula": "MnZr4S8", "space_group": "R-3m", "property": "magnetic ground state among collinear orders", "method": {"name": "r²SCAN", "program": "dft", "known_error": "On metals of V to Ni other than oxides and halides in our tests, it told rightly whether a magnet has a net moment or is an antiferromagnet in 82 of 96, made strong magnets' net moments 14% too large on average, and gave moments to 13 of 22 that have no magnetic order. Its competing phases and elements may have used any of our builds. Put on one zero, their energies agreed within 0.13 meV per atom in nine of ten, but about one magnetic run in fifty ended in another state."}, "notes": ["The moments are spins alone, and a site's is that within a sphere whose radius is about 0.4 of its atom's shortest bond.", "A label such as Zr2 counts that element's sites, in the structure's order.", "Plain r²SCAN's moments in the antiferromagnetic metals that we tested were about right where the measured ones are large, but 1 to 2 μB too high where those are about 2 μB or less. Plain r²SCAN also gives moments, small or large, to many metals that have no magnetic order.", "Without a U, r²SCAN can turn an insulating sulfide or selenide with moments into a metal, as r²SCAN did GaV₄S₈ in our tests, though most such metals had no gap in HSE06 either."], "caution": "Some of these results are doubtful; see the notes after them.", "values": {"magnetic_order": "antiferromagnetic", "kind_of_order_is_decided_in_this_method": true, "net_moment_μB_per_formula_unit": 0.0, "site_moments_μB": {"Mn": [4.27, -4.27], "Zr2": [0.07, -0.07, 0.0]}, "list_of_orders": [{"order": "the ground state's order (spins opposed in 2/3 of the Mn–Mn pairs at 7.28 Å and 1/3 at 7.39 Å)", "energy_meV_per_magnetic_atom": -28}, {"order": "parallel spins", "energy_meV_per_magnetic_atom": 0}, {"order": "spins opposed in 2/3 of the Mn–Mn pairs at 7.28 Å and 2/3 at 7.39 Å", "energy_meV_per_magnetic_atom": 15.0}, {"order": "spins opposed in none of the Mn–Mn pairs at 7.28 Å and all at 7.39 Å", "energy_meV_per_magnetic_atom": 18.9}]}, "structure": {"cell": {"a": 7.28, "c": 18.226}, "sites": [["Mn", "3a", 0, 0, 0], ["Zr", "3b", 0, 0, 0.5], ["Zr", "9d", 0.5, 0, 0.5], ["S", "6c", 0, 0, 0.2467], ["S", "18h", 0.1663, 0.8337, 0.0833]], "relaxed_in": "r²SCAN", "starting_structure": "a calculated one from the Alexandria database"}, "ground_state": {"method": "r²SCAN", "program": "dft", "energy_above_hull_meV_per_atom": 26}, "notes_on_the_results": {"notes": ["By their coarse meshes of k-points, the list's energies can be several meV off.", "Spins are opposed in 2/3 of the Mn–Mn pairs at 7.28 Å and in 1/3 at 7.39 Å. The spins form alternating (101) layers, 6.0 Å apart. With its spins parallel, the net moment is 4.13 μB per formula unit, which counts the spin outside the spheres too.", "This is the lowest state found from six collinear starts. The list's distances and energies, per Mn, are from rougher runs with fewer k-points, on the structure relaxed from parallel spins. With the full k-points, and relaxed only where that promised a gain, this state lies 15.5 meV per Mn below parallel spins. Relaxing this order promised next to no gain, so its structure is the one to which the parallel start relaxed."]}}